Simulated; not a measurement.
{"material": "amorphous Zn₅₅Ga₂₈Zr₁₇ oxide", "family": "amorphous oxide semiconductors", "design": {"base": "Zn", "second": "Ga", "second_percent": 28, "third": "Zr", "third_percent": 17, "fourth": null, "fourth_percent": 0}, "nominal_atomic_percent": {"Ga": 12.12, "O": 56.71, "Zn": 23.81, "Zr": 7.36}, "method": "One cell of this glass, which learned potentials quenched from the melt and DFT then relaxed. One cell's values scatter about the glass's. Springs kept the hot anions from pairing. So fast a quench leaves more disorder than a real glass has, and the composition may really crystallise or unmix. VASP then calculated the cells in r²SCAN+rVV10 at one k-point, without spin. A learned potential proposes how the ions follow a strain or a field, and directions in which it slides are pinned. That can leave one cell's modulus a fifth too high. The moduli are Voigt's averages, an upper bound. Neighbours are counted within 1.32 times the cation's usual distance to its three nearest anions, and their means are over the cations. The mean bond length averages each kind of bond's median. The formation energy is from the elements' crystals and molecules, with no correction. The electrons' responses are plain r²SCAN's. The spectrum is of independent electrons on a finer mesh, with the empty bands raised by HSE06's shift. Tauc's line is fitted where α is 30,000 to 200,000 per cm, and no gap is given where it ends well below the cells' lowest transitions. The index is at 633 nm, from ε∞ in a finite field, with that spectrum's dispersion.", "check_against_measurements": {"summary": "Against measurements on dense films and bulk glasses of oxides and oxynitrides, this method's mean error, and its root-mean-square error in a change, were: density 1% low and 5% (45 cases); Young's modulus 18% low and 21% (29 cases); index 1% high and 3% (34 cases); dielectric constant κ 3% low and 37% (76 cases); Tauc gap 13% low and 23% (31 cases, and 1 with no value). Over amorphous materials of all sorts, they were 1% high and 2% for 50 bond lengths, and 1% high and 13% for 53 coordination numbers. No formation energy or thermal conductivity was compared.", "properties": {"density": {"bar": "met", "least_change_taken_as_resolved": "12%"}, "Young's modulus": {"bar": "missed, with an error in a change of 21% (23% among films), against a bar of 11% and 64% for predicting no change", "least_change_taken_as_resolved": "26%"}, "refractive index": {"bar": "missed, with an error in a change of 4.1% among films, against a bar of 3.5% and 19% for predicting no change", "least_change_taken_as_resolved": "7%"}, "dielectric constant κ": {"bar": "missed, with an error in a change of 37% (45% among films), against a bar of 15% and 90% for predicting no change", "least_change_taken_as_resolved": "57%"}, "mean bond length": {"bar": "missed, with an error in a change of 2.7% among films, against a bar of 2% and 22% for predicting no change", "least_change_taken_as_resolved": "4%"}, "mean coordination number": {"bar": "missed, with an error in a change of 13% (15% among films), against a bar of 10% and 69% for predicting no change", "least_change_taken_as_resolved": "17%"}}}, "atoms_in_the_cell": {"Ga": 12, "O": 56, "Zn": 24, "Zr": 7}, "density_g_per_cm3": 5.562, "youngs_modulus_gpa": 103.845, "mean_coordination": 4.581, "mean_bond_length_angstrom": 1.99, "formation_energy_ev_per_atom": -2.143, "bulk_modulus_gpa": 90.883, "shear_modulus_gpa": 39.649, "failures": [], "structure_from_the_learned_potential": {"cubic_cell_side_angstrom": 10.545, "positions_angstrom": {"Ga": [[5.93, 3.204, 10.539], [10.445, 2.22, 4.527], [8.651, 8.11, 0.983], [3.526, 9.981, 7.526], [9.712, 0.585, 10.514], [6.943, 9.265, 6.358], [0.488, 3.415, 9.997], [5.247, 4.125, 3.131], [6.876, 1.417, 8.212], [9.48, 10.479, 7.22], [5.786, 1.451, 5.452], [7.923, 0.259, 3.528]], "O": [[3.789, 7.263, 4.422], [0.622, 3.449, 8.168], [2.413, 0.547, 2.874], [0.624, 3.286, 2.991], [3.023, 8.941, 8.977], [8.983, 5.501, 7.592], [8.485, 9.117, 3.17], [5.079, 9.447, 6.761], [7.062, 4.656, 10.253], [7.206, 7.198, 1.78], [6.324, 0.2, 2.495], [3.574, 6.827, 6.825], [1.646, 2.061, 5.182], [5.74, 9.707, 9.807], [9.358, 8.794, 6.404], [4.643, 5.314, 1.706], [6.237, 2.749, 4.249], [2.336, 5.673, 9.497], [5.666, 2.84, 1.747], [9.405, 6.441, 4.23], [10.029, 1.271, 6.191], [7.215, 0.271, 5.265], [0.263, 7.899, 9.264], [1.421, 5.534, 4.508], [6.342, 8.192, 4.827], [3.684, 3.142, 3.386], [8.215, 7.52, 9.749], [7.831, 2.897, 7.79], [2.909, 3.921, 6.664], [7.01, 7.567, 7.241], [4.426, 0.503, 4.556], [0.689, 6.618, 6.873], [9.1, 1.609, 3.361], [0.759, 0.161, 0.818], [4.383, 3.456, 9.589], [2.043, 2.905, 0.321], [5.357, 1.807, 7.184], [8.503, 9.934, 0.593], [10.439, 4.942, 0.323], [8.619, 4.549, 2.541], [1.969, 5.789, 1.852], [4.594, 8.52, 2.171], [7.693, 10.355, 7.809], [2.77, 0.973, 8.212], [3.995, 0.603, 0.735], [9.501, 3.697, 5.244], [6.787, 1.699, 10.008], [2.438, 9.441, 6.084], [1.071, 8.545, 3.97], [4.962, 7.208, 10.009], [2.204, 8.346, 0.841], [9.601, 2.409, 0.077], [6.023, 5.469, 4.212], [10.365, 0.158, 8.811], [5.762, 5.092, 7.216], [10.137, 7.215, 1.614]], "Zn": [[1.744, 5.118, 7.667], [7.685, 6.128, 3.371], [9.705, 8.368, 4.41], [3.608, 6.957, 8.696], [2.275, 0.291, 4.78], [4.486, 9.115, 4.815], [1.279, 9.638, 9.563], [3.338, 1.765, 9.858], [9.947, 5.476, 5.82], [1.847, 2.229, 7.118], [8.65, 4.046, 0.69], [3.204, 4.563, 0.493], [1.318, 1.853, 1.852], [4.572, 3.616, 7.582], [6.722, 0.161, 0.575], [6.412, 8.626, 2.901], [1.359, 9.449, 2.254], [7.346, 4.71, 8.227], [3.58, 6.806, 2.523], [9.547, 2.974, 7.135], [6.08, 6.138, 0.61], [6.493, 8.151, 9.041], [2.452, 3.837, 4.688], [8.043, 3.264, 3.895]], "Zr": [[1.994, 7.412, 5.441], [5.433, 6.556, 5.909], [4.43, 1.317, 2.621], [9.286, 7.385, 8.002], [4.142, 9.092, 0.308], [0.166, 5.288, 2.838], [1.033, 6.769, 0.199]]}}, "structure_relaxed_by_dft": {"cubic_cell_side_angstrom": 10.556, "positions_angstrom": {"Ga": [[5.946, 3.207, 10.55], [10.462, 2.227, 4.529], [8.66, 8.125, 1.006], [3.544, 9.995, 7.537], [9.71, 0.592, 10.524], [6.959, 9.266, 6.352], [0.496, 3.419, 10.008], [5.263, 4.13, 3.134], [6.875, 1.396, 8.225], [9.498, 10.486, 7.224], [5.805, 1.449, 5.46], [7.938, 0.254, 3.514]], "O": [[3.788, 7.273, 4.433], [0.625, 3.451, 8.17], [2.419, 0.552, 2.877], [0.619, 3.3, 2.987], [3.021, 8.949, 8.986], [9.013, 5.494, 7.613], [8.513, 9.12, 3.147], [5.09, 9.426, 6.76], [7.076, 4.664, 10.261], [7.205, 7.207, 1.792], [6.321, 0.193, 2.5], [3.572, 6.827, 6.838], [1.654, 2.076, 5.19], [5.717, 9.743, 9.789], [9.38, 8.794, 6.41], [4.655, 5.319, 1.712], [6.251, 2.764, 4.266], [2.341, 5.676, 9.519], [5.682, 2.837, 1.752], [9.42, 6.445, 4.242], [10.035, 1.269, 6.186], [7.237, 0.265, 5.26], [0.249, 7.912, 9.28], [1.416, 5.541, 4.522], [6.349, 8.201, 4.817], [3.69, 3.145, 3.386], [8.22, 7.532, 9.767], [7.827, 2.881, 7.785], [2.919, 3.93, 6.673], [7.028, 7.563, 7.243], [4.434, 0.505, 4.562], [0.702, 6.628, 6.893], [9.117, 1.611, 3.358], [0.744, 0.161, 0.829], [4.391, 3.462, 9.603], [2.052, 2.903, 0.327], [5.348, 1.794, 7.196], [8.494, 9.948, 0.586], [10.454, 4.954, 0.319], [8.621, 4.563, 2.548], [1.975, 5.808, 1.855], [4.573, 8.535, 2.171], [7.706, 10.348, 7.813], [2.771, 0.974, 8.225], [4.011, 0.606, 0.739], [9.517, 3.702, 5.256], [6.804, 1.696, 10.023], [2.454, 9.457, 6.084], [1.074, 8.56, 3.978], [4.969, 7.232, 10.032], [2.189, 8.37, 0.826], [9.603, 2.423, 0.073], [6.02, 5.482, 4.229], [10.378, 0.163, 8.821], [5.771, 5.106, 7.233], [10.152, 7.208, 1.623]], "Zn": [[1.749, 5.126, 7.68], [7.692, 6.142, 3.386], [9.718, 8.379, 4.414], [3.614, 6.96, 8.716], [2.283, 0.306, 4.792], [4.485, 9.125, 4.808], [1.274, 9.646, 9.573], [3.345, 1.767, 9.87], [9.983, 5.477, 5.83], [1.854, 2.236, 7.13], [8.663, 4.062, 0.694], [3.208, 4.568, 0.514], [1.305, 1.854, 1.857], [4.582, 3.623, 7.594], [6.707, 0.155, 0.573], [6.403, 8.638, 2.893], [1.368, 9.458, 2.263], [7.362, 4.704, 8.228], [3.59, 6.81, 2.533], [9.555, 2.973, 7.147], [6.091, 6.147, 0.605], [6.504, 8.179, 9.049], [2.461, 3.85, 4.692], [8.059, 3.274, 3.905]], "Zr": [[1.998, 7.427, 5.457], [5.44, 6.572, 5.927], [4.434, 1.32, 2.629], [9.286, 7.386, 8.011], [4.128, 9.103, 0.3], [0.165, 5.3, 2.846], [1.026, 6.775, 0.193]]}}, "run_times": ["melt and quench on the learned potential PET-MAD-S 1.6 (with VASP's single points, to correct its pressure), 6 runs (97 to 102 atoms): 3,076 to 4,918 s each on 16 vCPUs (AMD EPYC).", "r²SCAN+rVV10 relaxation in VASP, 6 runs (97 to 102 atoms): 601 to 3,053 s each on 16 vCPUs (AMD EPYC, Intel Xeon).", "r²SCAN response to a field in VASP, 4 runs (97 to 102 atoms): 1,811 to 2,482 s each on 16 vCPUs (AMD EPYC).", "r²SCAN+rVV10 force constants in VASP, 4 runs (97 to 102 atoms): 1,244 to 1,709 s each on 16 vCPUs (AMD EPYC).", "r²SCAN+rVV10 elastic constants in VASP, 6 runs (97 to 102 atoms): 1,869 to 2,680 s each on 16 vCPUs (AMD EPYC).", "HSE06 levels in VASP, 4 runs (97 to 102 atoms): 385 to 486 s each on 16 vCPUs (AMD EPYC).", "r²SCAN optical spectrum in VASP, 4 runs (97 to 102 atoms): 889 to 1,989 s each on 16 vCPUs (AMD EPYC)."]}